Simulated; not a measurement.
{"property": "hyperfine couplings of a paramagnetic defect, as ESR and ENDOR would see them", "host": "bixbyite Y₂O₃", "formula": "Y2O3", "defect": "Zr on a site of Y next to a vacancy of Y", "symbol": "Zr_Y–v_Y", "charge": -1, "spin_S": "1/2", "lies_on": "site 1 of Y's 2 kinds (6 O at a mean 2.28 Å in the crystal) and site 2 of Y's 2 kinds (6 O at a mean 2.28 Å in the crystal)", "method": "Every coupling is calculated by DFT, and not measured, in the plane-wave PAW program VASP 6.6.1 (a patched build), with the tensors as in Szász, Hornos, Marsman and Gali (Phys. Rev. B 88, 075202). Each is under its method's name: the screened hybrid HSE06; DD-PBE0, an unscreened hybrid with a share of 1/ε∞ = 0.267 of exact exchange (with ε∞ from r²SCAN in our DFT code); the meta-GGA r²SCAN; or the GGA PBEsol. With less exact exchange a trapped carrier tends to spread further. The cell has 160 sites, on r²SCAN's lattice from our DFT code, with the Γ point alone, a cutoff of 400 eV and the PAW files O, Y_sv and Zr_sv_GW. The starting structure and the spin came from an earlier search over sites, shapes and spins, in r²SCAN and HSE06 in our DFT code. HSE06 relaxed it at that spin, aiming at forces under 0.05 eV/Å. Each method was then made self-consistent at that one structure and spin, from HSE06's orbitals. The contact term includes VASP's perturbative term for the core's polarisation at O, which VASP finds with a GGA's potential in every method. It leaves out the frozen core's polarisation at Y and Zr. The calculation is scalar-relativistic, with no spin–orbit coupling, and so has no g shift and no orbital term. It has no vibrations either. Nuclear spins, moments and abundances are from EasySpin's table, after Stone (IAEA INDC(NDS)-0658 and 0650).", "lab_check": "For nuclei other than transition-metal guests' own, the method passed its check against 73 measured couplings of 45 centres: HSE06's median error in a coupling's size was 7%, with 65 within 30%. DD-PBE0's was 7%, r²SCAN's 10% and PBEsol's 19%. HSE06's median error in 16 measured quadrupole couplings' sizes was 8%, and 58 of 71 centres had the point group of their source's model. Signs weren't checked, and many of the measured values were read from abstracts or from others' tables. Another 8 measured centres have no finished calculation.", "known_error": "In tests in HSE06 on a few centres, the largest coupling of the atom with the most spin changed by up to 7% in a cell twice as large (5 centres, in SiC, AlN, Si₃N₄ and HfO₂), by up to 3% with a higher cutoff and finer grids (9 centres), and by under 1% when relaxed further (10). In the first two of those tests, weaker couplings changed by up to 11% and 6%. All of those were at the Γ point. For five more centres in smaller cells of InGaZnO₄, In₂O₃ and ZnO, three of them at a mean-value point, the higher cutoff and finer grids changed none by over 4%. In narrower gaps the spin reaches further, and the errors are larger: for Se⁺ in Si, in PBEsol, 512 sites on a mesh changed the nearest Si's coupling by about 20%, and a weaker one by over a factor of two. Each PAW file was tested on a few small radicals or free ions, against all-electron X2C in PySCF in the same functional, with the coupling's operator by our own code. Each isotope below has VASP's error in a for the worst test with s-like spin, and for the worst with pure p or d spin, whose a comes from polarisation alone, where there was such a test. Those errors are percentages of the all-electron HSE06 value, and a positive one lies on the side away from zero. With p or d spin, much of r²SCAN's and PBEsol's difference from HSE06 in a is this error in the core's treatment, so b and the atoms' spins compare the functionals more fairly. The field gradients weren't tested in that way. Quadrupole couplings of B, Zn, Ga, Ge and In may be somewhat off. Searching 61 defects again, with three times the random moves, found a lower state at 7 of their 183 stable charges (4%).", "definitions": "Couplings are for H = S·A·I, with the state's whole spin S, and include the sign of the isotope's magnetic moment. The isotropic part a is the contact term. The axial part b is half of the dipolar principal value of largest size, so an axial tensor has a + 2b along its axis and a − b across it. At g = 2, 28.0 MHz splits a line by 1 mT. Vzz is the electric field gradient's principal value of largest size, and η is |Vxx − Vyy|/|Vzz|. In the methods other than HSE06, b and Vzz are from the principal values whose axes lie nearest to HSE06's. An atom's spin is the net spin, in electrons, of all the space that is nearer to it than to any other atom, so a vacancy's is shared among its neighbours. The parts by angular momentum are those within its PAW sphere, which misses much of a diffuse orbital and can take in some of a neighbour's. Places are in Å from the defect's middle. They and the axes are in the Cartesian frame of the primitive cell below. A small v is a vacancy.", "notes": ["In the search this charge was never the lowest, at any Fermi level in the gap, so it would be seen only out of equilibrium, as after light or irradiation.", "A small a of Zr is rough, and wasn't used in finding the point group. The couplings were calculated with VASP's fine grid doubled. "], "structure_in_HSE06": {"in_words": "One Zr lies on a 6-fold site of Y, with 6 O at 1.98 to 2.28 Å. A 6-fold site of Y is empty, 3.48 Å from the Zr.", "atoms_as_element_x_y_z_spin": ["Zr -1.31 -1.14 -0.01 0.00", "O -0.05 -0.68 1.44 0.00", "O -0.28 -0.15 -1.52 0.00", "O -0.26 -2.77 -0.91 0.00", "O -2.47 -2.70 0.96 0.00", "O -2.96 -0.40 -1.30 0.00", "O -2.61 0.09 1.40 0.00", "O 2.54 2.83 -1.44 0.89", "O -0.38 2.67 1.26 0.00", "O 3.00 -0.38 -1.24 0.01", "O 2.87 2.43 1.71 0.02"]}, "spin_on_all_atoms_by_element": {"HSE06": {"O": 1.02, "Y": -0.02, "Zr": 0.0}, "DD-PBE0": {"O": 1.02, "Y": -0.02, "Zr": 0.0}, "r²SCAN": {"O": 1.03, "Y": -0.03, "Zr": 0.0}, "PBEsol": {"O": 1.02, "Y": -0.02, "Zr": 0.0}}, "isotopes": {"⁹¹Zr": {"I": "5/2", "γ/2π_MHz/T": -3.975, "Q_barn": -0.176, "natural_abundance_percent": 11.22, "tests_on_radicals": {"with pure d spin": {"all_electron_a_in_HSE06_MHz": 241, "VASP's_error_percent": {"HSE06": 16, "r²SCAN": 58}}, "with s-like spin": {"all_electron_a_in_HSE06_MHz": -255, "VASP's_error_percent": {"HSE06": -12, "r²SCAN": -9, "PBEsol": -10}}, "VASP's_error_in_b_in_HSE06_percent": 0}}, "¹⁷O": {"I": "5/2", "γ/2π_MHz/T": -5.774, "Q_barn": -0.0256, "natural_abundance_percent": 0.038, "tests_on_radicals": {"with s-like spin": {"all_electron_a_in_HSE06_MHz": -275, "VASP's_error_percent": {"HSE06": 3, "r²SCAN": 15, "PBEsol": 6}}, "with pure p spin": {"all_electron_a_in_HSE06_MHz": -58.8, "VASP's_error_percent": {"HSE06": 5, "r²SCAN": 69, "PBEsol": 19}}, "VASP's_error_in_b_in_HSE06_percent": 2}}, "⁸⁹Y": {"I": "1/2", "γ/2π_MHz/T": -2.095, "natural_abundance_percent": 100.0, "tests_on_radicals": {"with pure d spin": "none", "with s-like spin": {"all_electron_a_in_HSE06_MHz": -782, "VASP's_error_percent": {"HSE06": 3, "r²SCAN": 4, "PBEsol": 3}}, "VASP's_error_in_b_in_HSE06_percent": 8}}}, "about_the_shells": "No symmetry was imposed on the runs. The approximate point group has those of the crystal's operations that keep the nearby atoms within 0.07 Å (0.2 Å in a flexible network, if its bonds match), and the main spins and their couplings within 15%, in HSE06 or on a mesh if one was run. Spins and tensors are averaged over it, since the supercell and its k-point often have less symmetry than the defect. Where they split like nuclei by more than that, the group found is too low. A shell is the nuclei of one element that lie about as far from the defect's middle and whose principal values match within about 5% of the largest, by symmetry or by chance. Its values are their mean, and its place, neighbours and axis are those of one of them. Only the defect's own atoms, those with the most spin and the most strongly coupled are given, and none that lies nearly as close to the defect's image in the next cell. The values are for one frozen structure, whose spin can be gathered on fewer atoms than ESR finds. A real centre that hops or tunnels between like distortions shows their average, and one on another of the host's sites may differ.", "approximate_point_group": "C1", "shells": [{"nucleus": "⁹¹Zr", "count": 1, "role": "the defect's own", "place_Å": "-1.31 -1.14 -0.01", "from_the_nearest_atom_with_the_most_spin_Å": 5.71, "neighbours": "6 O at 1.98 to 2.28 Å", "spin_on_each_atom": {"HSE06": 0.0, "DD-PBE0": 0.0, "r²SCAN": 0.0, "PBEsol": 0.0}, "isotropic_a_MHz": {"HSE06": 0.02, "DD-PBE0": 0.01, "r²SCAN": -0.52, "PBEsol": -0.04}, "axial_b_MHz": {"HSE06": -0.04, "DD-PBE0": -0.04, "r²SCAN": -0.03, "PBEsol": -0.03}, "principal_values_in_HSE06_MHz": [-0.07, 0.06, 0.05], "quadrupole_coupling_eQVzz/h_MHz": {"HSE06": -34.4, "DD-PBE0": -34.5, "r²SCAN": -33.7, "PBEsol": -33.4}, "η_in_HSE06": 0.8}, {"nucleus": "¹⁷O", "count": 1, "role": "the one with the most spin in HSE06", "place_Å": "2.54 2.83 -1.44", "neighbours": "3 Y at 2.28 to 2.40 Å", "spin_on_each_atom": {"HSE06": 0.887, "DD-PBE0": 0.898, "r²SCAN": 0.788, "PBEsol": 0.618}, "spin_in_its_sphere_in_HSE06": {"s": 0.012, "p": 0.686}, "isotropic_a_MHz": {"HSE06": -40.8, "DD-PBE0": -42.1, "r²SCAN": -85.2, "PBEsol": -20.0}, "core's_part_of_a_in_HSE06_MHz": 107, "axial_b_MHz": {"HSE06": -126, "DD-PBE0": -128, "r²SCAN": -114, "PBEsol": -87.2}, "principal_values_in_HSE06_MHz": [-293, 86.0, 84.9], "axis_of_b_in_HSE06": "0.71 0.25 -0.65", "quadrupole_coupling_eQVzz/h_MHz": {"HSE06": -16.0, "DD-PBE0": -16.2, "r²SCAN": -14.2, "PBEsol": -10.5}, "η_in_HSE06": 0.03}, {"nucleus": "¹⁷O", "count": 1, "place_Å": "5.22 2.20 -1.45", "from_the_nearest_atom_with_the_most_spin_Å": 2.76, "neighbours": "4 Y at 2.26 to 2.37 Å", "spin_on_each_atom": {"HSE06": 0.041, "DD-PBE0": 0.038, "r²SCAN": 0.063, "PBEsol": 0.085}, "spin_in_its_sphere_in_HSE06": {"s": 0.001, "p": 0.038}, "isotropic_a_MHz": {"HSE06": -6.2, "DD-PBE0": -6.11, "r²SCAN": -9.69, "PBEsol": -4.83}, "core's_part_of_a_in_HSE06_MHz": 6.24, "axial_b_MHz": {"HSE06": -7.51, "DD-PBE0": -7.05, "r²SCAN": -10.8, "PBEsol": -13.0}, "principal_values_in_HSE06_MHz": [-21.2, 1.34, 1.28], "axis_of_b_in_HSE06": "0.85 -0.50 0.13", "quadrupole_coupling_eQVzz/h_MHz": {"HSE06": -0.57, "DD-PBE0": -0.55, "r²SCAN": -0.81, "PBEsol": -0.99}, "η_in_HSE06": 0.65}, {"nucleus": "¹⁷O", "count": 1, "place_Å": "2.79 2.54 -4.21", "from_the_nearest_atom_with_the_most_spin_Å": 2.79, "neighbours": "4 Y at 2.26 to 2.32 Å", "spin_on_each_atom": {"HSE06": 0.04, "DD-PBE0": 0.037, "r²SCAN": 0.059, "PBEsol": 0.077}, "spin_in_its_sphere_in_HSE06": {"s": 0.001, "p": 0.037}, "isotropic_a_MHz": {"HSE06": -6.25, "DD-PBE0": -6.16, "r²SCAN": -9.62, "PBEsol": -4.85}, "core's_part_of_a_in_HSE06_MHz": 5.95, "axial_b_MHz": {"HSE06": -7.21, "DD-PBE0": -6.79, "r²SCAN": -9.98, "PBEsol": -11.8}, "principal_values_in_HSE06_MHz": [-20.7, 0.98, 0.94], "axis_of_b_in_HSE06": "0.12 0.32 0.94", "quadrupole_coupling_eQVzz/h_MHz": {"HSE06": -1.25, "DD-PBE0": -1.22, "r²SCAN": -1.54, "PBEsol": -1.61}, "η_in_HSE06": 0.28}, {"nucleus": "¹⁷O", "count": 1, "place_Å": "2.87 2.43 1.71", "from_the_nearest_atom_with_the_most_spin_Å": 3.19, "neighbours": "3 Y at 2.15 to 2.20 Å", "spin_on_each_atom": {"HSE06": 0.022, "DD-PBE0": 0.02, "r²SCAN": 0.044, "PBEsol": 0.075}, "spin_in_its_sphere_in_HSE06": {"s": 0.001, "p": 0.021}, "isotropic_a_MHz": {"HSE06": -3.15, "DD-PBE0": -3.01, "r²SCAN": -6.07, "PBEsol": -3.3}, "core's_part_of_a_in_HSE06_MHz": 3.28, "axial_b_MHz": {"HSE06": -3.92, "DD-PBE0": -3.57, "r²SCAN": -6.93, "PBEsol": -10.7}, "principal_values_in_HSE06_MHz": [-11.0, 0.89, 0.66], "axis_of_b_in_HSE06": "0.52 0.16 0.84", "quadrupole_coupling_eQVzz/h_MHz": {"HSE06": -1.43, "DD-PBE0": -1.43, "r²SCAN": -1.87, "PBEsol": -2.07}, "η_in_HSE06": 0.09}, {"nucleus": "⁸⁹Y", "count": 1, "place_Å": "4.03 3.48 0.16", "from_the_nearest_atom_with_the_most_spin_Å": 2.28, "neighbours": "6 O at 2.20 to 2.37 Å", "spin_on_each_atom": {"HSE06": -0.009, "DD-PBE0": -0.009, "r²SCAN": -0.011, "PBEsol": -0.01}, "spin_in_its_sphere_in_HSE06": {"s": -0.002, "p": -0.005, "d": -0.011, "f": 0.001}, "isotropic_a_MHz": {"HSE06": 7.61, "DD-PBE0": 7.66, "r²SCAN": 7.76, "PBEsol": 6.44}, "axial_b_MHz": {"HSE06": -0.16, "DD-PBE0": -0.17, "r²SCAN": -0.18, "PBEsol": -0.17}, "principal_values_in_HSE06_MHz": [7.92, 7.63, 7.28]}, {"nucleus": "⁸⁹Y", "count": 1, "place_Å": "1.25 3.85 -3.05", "from_the_nearest_atom_with_the_most_spin_Å": 2.3, "neighbours": "6 O at 2.23 to 2.32 Å", "spin_on_each_atom": {"HSE06": -0.006, "DD-PBE0": -0.006, "r²SCAN": -0.008, "PBEsol": -0.007}, "spin_in_its_sphere_in_HSE06": {"s": -0.001, "p": -0.004, "d": -0.008, "f": 0.001}, "isotropic_a_MHz": {"HSE06": 6.53, "DD-PBE0": 6.56, "r²SCAN": 6.85, "PBEsol": 5.42}, "axial_b_MHz": {"HSE06": -0.42, "DD-PBE0": -0.42, "r²SCAN": -0.44, "PBEsol": -0.43}, "principal_values_in_HSE06_MHz": [7.11, 6.8, 5.69], "axis_of_b_in_HSE06": "0.73 0.59 0.36"}, {"nucleus": "⁸⁹Y", "count": 1, "place_Å": "3.65 1.07 -2.63", "from_the_nearest_atom_with_the_most_spin_Å": 2.4, "neighbours": "6 O at 2.11 to 2.40 Å", "spin_on_each_atom": {"HSE06": -0.005, "DD-PBE0": -0.005, "r²SCAN": -0.007, "PBEsol": -0.006}, "spin_in_its_sphere_in_HSE06": {"s": -0.001, "p": -0.002, "d": -0.006, "f": 0.001}, "isotropic_a_MHz": {"HSE06": 5.28, "DD-PBE0": 5.14, "r²SCAN": 5.48, "PBEsol": 4.88}, "axial_b_MHz": {"HSE06": -0.71, "DD-PBE0": -0.7, "r²SCAN": -0.9, "PBEsol": -1.0}, "principal_values_in_HSE06_MHz": [6.17, 5.81, 3.86], "axis_of_b_in_HSE06": "-0.44 0.70 0.57"}], "agreement_between_methods": {"about": "Each is against HSE06. The overlap is 1 − Σ|s − s′|/Σ(|s| + |s′|) over all atoms, and is 1 where their spins are the same. The counts and the mean are over the shells above that have a principal value of 5 MHz or more in HSE06, and the mean is of the changes' sizes, in the principal value whose axis lies nearest to that of HSE06's largest. DD-PBE0 has nearly HSE06's share of exact exchange in this host, so their agreement is little test.", "DD-PBE0": {"overlap_of_the_atoms'_spins": 0.99, "shells_with_the_same_sign_of_a": "7 of 7", "same_strongest_shell": true, "mean_change_in_the_largest_principal_value_percent": 3}, "r²SCAN": {"overlap_of_the_atoms'_spins": 0.9, "shells_with_the_same_sign_of_a": "7 of 7", "same_strongest_shell": true, "mean_change_in_the_largest_principal_value_percent": 27}, "PBEsol": {"overlap_of_the_atoms'_spins": 0.74, "shells_with_the_same_sign_of_a": "7 of 7", "same_strongest_shell": true, "mean_change_in_the_largest_principal_value_percent": 40}}, "host_crystal": {"space_group": "Ia-3", "primitive_cell_Å": ["5.3045 5.3045 5.3045", "5.3045 -5.3045 -5.3045", "-5.3045 5.3045 -5.3045"], "supercell_matrix": [[-1, 1, 0], [0, -1, 1], [1, 2, 1]], "nearest_image_Å": 15}, "run_times": ["a rough start in PBEsol or PBEsol+U, an HSE06 relaxation, and the couplings in HSE06 and then in the three other methods, in VASP (159 atoms): 8,705 s on 32 vCPUs (Intel Xeon)."]}